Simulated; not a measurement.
{"formula": "La2SiO4I2", "space_group": "P-1", "property": "band gap", "method": {"name": "HSE06, without phonons or spin–orbit coupling, but for the values that name the coupling", "program": "dft", "known_error": "In our tests on crystals other than halides to which it gave 4 to 6 eV, HSE06 missed 14 measured band gaps by 0.4 eV on average, nearly always too narrow, and 28 edges of absorption by as much, either way."}, "notes": ["The change that spin–orbit coupling makes to the gap is from HSE06 made self-consistent with it.", "HSE06's band edges weren't searched for again with the coupling, so its gap with that may really be narrower.", "Coordinates of k are in the reciprocal axes of the conventional cell."], "caution": "The crystal's structure or ground state is in some doubt; see the notes after the results.", "structure": {"cell": {"a": 8.443, "b": 8.555, "c": 11.933, "alpha": 109.26, "beta": 99.2, "gamma": 90.04}, "sites": [["La", "2i", 0.1378, 0.2824, 0.309], ["La", "2i", 0.2141, 0.0694, 0.6309], ["La", "2i", 0.2765, 0.782, 0.3089], ["La", "2i", 0.3457, 0.5704, 0.6316], ["Si", "2i", 0.0552, 0.6963, 0.4767], ["Si", "2i", 0.4338, 0.1968, 0.477], ["O", "2i", 0.0548, 0.8556, 0.4303], ["O", "2i", 0.1244, 0.7639, 0.6222], ["O", "2i", 0.125, 0.3744, 0.5339], ["O", "2i", 0.183, 0.5776, 0.4064], ["O", "2i", 0.2741, 0.0779, 0.4074], ["O", "2i", 0.3905, 0.8732, 0.5332], ["O", "2i", 0.4132, 0.356, 0.4305], ["O", "2i", 0.4306, 0.2643, 0.6226], ["I", "2i", 0.0155, 0.0949, 0.8622], ["I", "2i", 0.1462, 0.5453, 0.8414], ["I", "2i", 0.3524, 0.4061, 0.1374], ["I", "2i", 0.49, 0.9579, 0.1606]], "relaxed_in": "r²SCAN+rVV10", "starting_structure": "a calculated one from the Materials Project"}, "values": {"band_gap_eV": 4.56, "gap_type": "direct", "valence_top_at": "zone-boundary point k = (0, 0, 0.5)", "conduction_bottom_at": "zone-boundary point k = (0, 0, 0.5)", "least_direct_gap_eV": 4.56, "band_gap_with_spin_orbit_eV": 4.33, "least_direct_gap_with_spin_orbit_eV": 4.33}, "ground_state": {"method": "r²SCAN+rVV10", "program": "dft", "energy_above_hull_meV_per_atom": 7, "band_gap_eV": 3.66, "band_gap_with_spin_orbit_eV": 3.45, "magnetic_order": "none"}, "notes_on_the_results": {"notes": ["The remaining notes are on the crystal's structure and ground state.", "The ground state's band edges weren't searched for again with spin–orbit coupling, so its gap with that may be too wide."]}, "run_times": {"this_property": ["HSE06 single point with band energies, 2 runs (36 atoms): 39 s (8 k-points, bands at 1 k-point) and 54 s (12 k-points, bands at 6 k-points) on 32 vCPUs (AMD EPYC).", "HSE06+SOC single point with band energies (36 atoms, 8 k-points, bands at 1 k-point): 4.0 min on 32 vCPUs (AMD EPYC).", "Together these used 2.9 vCPU-hours."]}}